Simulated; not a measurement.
{"step": "NiCp(NO)* → Ni(cyclo[CCHCHCHCH])(NO)* + H*", "covered_by": "I*, 6 in the cell, or 5.2 a nm²", "abbreviations": {"Cp": "cyclopentadienyl, C5H5"}, "face": "NiSi₂(111)", "about": "Part of a network of reactions for the thermal atomic layer deposition of NiSi2 on itself. The slab was cut from the crystal at rev-vdW-DF2's lattice (a = 5.437 Å), and is 10.9 Å thick, with its lowest 50% of atoms held and Si outermost. In rev-vdW-DF2 it had the lowest surface energy of 18 endings of 9 low-index faces that aren't polar, each in its smallest cell, at chemical potentials midway between those of the film's equilibria with its two neighbouring solids. In rev-vdW-DF2's tests of this slab with Cl, CO and an adatom, a finer k-mesh than the energies' moved an energy of adsorption by up to 0.02 eV (2.5%), a wider cell (where the site was the same) by 0.009 eV (1.1%), and more held layers by 0.01 eV (1.2%), where the percentages are of those energies' mean size.", "method": "Plane-wave PAW DFT in our DFT code. rev-vdW-DF2 made the structures and vibrations, from starts that learned potentials proposed, and r²SCAN+rVV10, optB88-vdW and RPBE are single points on those structures. optB88-vdW is close kin to rev-vdW-DF2, so their agreement shows little. RPBE has no dispersion, so it binds large fragments too weakly, to the slab and to each other. A star marks what is adsorbed. Energies are electronic, with no zero-point energy unless they say so. PET-MAD ran with D3 dispersion. The slab is Ni36Si72, with its lowest 54 atoms held, in a cell of 1.15 nm² by 30 Å, with a dipole correction. Its k-mesh is 2×2 shifted for structures and 3×3 shifted for energies, which are extrapolated from a Gaussian smearing of 0.2 eV. Each energy had a search for lower electronic states. rev-vdW-DF2's also tested for a magnet, and the other methods have spin only where it found one. In a bond or a structure the slab's atoms are marked (s) and the layer's (l), and z is from the slab's highest atom under the layer alone. Atoms count as bonded within 1.22 times the sum of their covalent radii plus 0.1 Å, and hollows of different stacking aren't told apart. Wavenumbers are with the slab held still, so by the reduced mass the stretch of a bond to one of its atoms is too low, by up to about half where that atom is much the lighter. The layer is held still too, so the stretch of a heavy atom's bond to one of its light atoms can be several times too low. The layer's copies are spectators, and whatever the equation names is added to them. Every structure has that same count, which stay whole on the slab but are arranged anew, and its energy is taken against the layer alone, as its own search arranged it, which needn't be the lowest way. What is added can squeeze the spectators into the rest of a small cell, which can cost more than on a wide face at this coverage. Only a metal atom that is added, bare or in a complex, may bond to spectators, and not if one of its ligands is their like. Any other bond to one counts as another species, and so as another step. Whether such a layer would form, or last at a process's temperature, isn't tested here. Each reactant and product is at its lowest found, in a cell of its own with the whole layer. But NiCp(NO)* was sought by landing the free molecule, so a lower form may lie behind a barrier. A path may pass through such a form, and the values still count from the given one.", "the_layer_alone_in_rev-vdW-DF2": {"copies_by_their_bonds": {"I to 1 Si": 6}}, "search": "The learned potential PET-MAD began 18 scans and 40 guesses with the bonds half made, tried tops in 112 further arrangements of the spectators, and refined the lowest. DFT tried 3 of its lowest paths, and a lower one may exist. Moves between sites, of the spectators too, are taken to be faster than the step.", "known_errors": ["Against 15 barriers of small molecules on Ru, Rh, Ir and NiAl, derived from measurements (three are those of functionals that match molecular beams, one of them RPBE), the mean absolute error was 0.41 eV (46% of the mean size) in rev-vdW-DF2, 0.50 (55%) in r²SCAN+rVV10, 0.35 (39%) in optB88-vdW and 0.16 (18%) in RPBE. On average rev-vdW-DF2 put the 7 from the gas 0.56 eV (77%) too low, the 5 splittings on the surface 0.29 eV (31%) too low and the 3 recombinations 0.28 eV (22%) too high. In rev-vdW-DF2, 29 differences between them of over 0.2 eV (0.87 on average) were 58% off, and 86% had the right sign. So rev-vdW-DF2 missed our pass mark (0.2 eV and 25%, with differences under 50% off and 85% right in sign). RPBE met it. Trends between faces are barely tested. No measured case had a halogen, a precursor or a large ligand, or was on Mo or a silicide.", "In all 26 whole reactions that were checked against tabulated enthalpies (of metal halides, carbonyls and RuO₄), all four methods put the way from the gaseous precursor to the film too far uphill, by a mean 1.6 to 1.9 eV a molecule (47% to 57% of the mean size). Their spread doesn't show this error, and how it's shared among the steps is unknown.", "That check is of clean faces. Among spectators only two values were checked, water's binding among O on Ru and CO's barrier to burning among O on Rh (with 0.44 of a layer, against the measured 0.5), and the mean absolute error was 0.18 eV (20% of the mean size) in rev-vdW-DF2, 0.33 (37%) in r²SCAN+rVV10, 0.18 (21%) in optB88-vdW and 0.27 (30%) in RPBE. These are too few for a pass.", "A lower arrangement may exist. A fragment that is no step's reactant has seldom had such a start.", "Of 161 random states and tops on covered faces, a search twice as long from another seed found one lower by over 0.1 eV for 29 (18%), by 1.12 eV at most, and only a higher one for 25. It found one for 1 of the 2 that had none.", "In 14 random cases with no spin in the narrower cells, VASP's r²SCAN+rVV10 gave the saddles' heights over their two ends within 0.008 eV of this program's on average (1.0% of their mean size), and 0.04 eV at worst."], "outcome": "The top is a saddle that was converged on DFT's forces, with a negative curvature along its mode. DFT relaxations from its two sides gave the structures before and after it. Those could stop at 0.05 eV/Å, so either may be a shelf and no true minimum.", "top_above_the_reactants_eV": {"covered": {"rev-vdW-DF2": 1.3, "r²SCAN+rVV10": 1.38, "optB88-vdW": 1.33, "RPBE": 1.21, "range": "0.17 eV, 13% of their mean size (0.08 eV without RPBE)"}, "clean": {"rev-vdW-DF2": 1.26, "r²SCAN+rVV10": 1.39, "optB88-vdW": 1.31, "RPBE": 1.41}}, "top_above_the_free_molecule_eV": {"covered": {"rev-vdW-DF2": 0.57, "r²SCAN+rVV10": 0.42, "optB88-vdW": 0.51, "RPBE": 2.57, "range": "2.15 eV, 211% of their mean size (0.15 eV without RPBE)", "signs": "agree"}, "clean": {"rev-vdW-DF2": -0.28, "r²SCAN+rVV10": -0.44, "optB88-vdW": -0.4, "RPBE": 1.22}}, "rise_of_the_top_from_the_clean_face_eV": {"rev-vdW-DF2": 0.85, "r²SCAN+rVV10": 0.86, "optB88-vdW": 0.91, "RPBE": 1.35, "range": "0.50 eV, 50% of their mean size (0.06 eV without RPBE)", "signs": "agree"}, "entrance": "PET-MAD pressed the molecule through the layer onto the slab and lifted it off in several ways, and DFT relaxed only the highest point of the lowest one or two, with the height of its centre held and springs that keep its bonds from stretching far, which can raise it. A point whose layer then moved by over 0.8 Å is passed over, so the easiest way in may be lower. It lay 2.8 Å from the slab, and at 0.04 eV against the free molecule in rev-vdW-DF2. So no clear barrier over the gas was seen, but the potential may hide one further in.", "rates": {"about": "By transition-state theory, at kT/h over the highest in free energy of the top and the two sides, with no tunnelling, diffusion or count of equivalent paths. Where two fragments meet, a constant is per site, and is to be multiplied by both coverages. The adsorbate's atoms vibrate harmonically on a rigid slab, with imaginary modes and those under 50 cm⁻¹ raised to that, which understates the entropy of what is loosely bound. They leave out the layer's own vibrations and the entropy of its arrangements. The products apart have no energy here, so no rise to them is counted.", "°C": [200, 300, 400], "forward": {"rev-vdW-DF2_zero_point_change_to_the_top_eV": -0.2, "rev-vdW-DF2_prefactor_over_the_top_at_300_°C_per_s": "3.8e+13", "log10_rate_constant_per_s": {"rev-vdW-DF2": [1.8, 3.9, 5.4], "r²SCAN+rVV10": [1.0, 3.3, 4.9], "optB88-vdW": [1.4, 3.6, 5.2], "RPBE": [2.7, 4.7, 6.1], "range": [1.7, 1.4, 1.2], "range_without_RPBE": [0.8, 0.6, 0.5]}}, "from_the_gas": {"about": "Of an ideal gas that is trapped at every collision, and then either leaves or takes this step, on 15 sites a nm². It assumes a free way to where the path begins, which may be a ready hole in the layer, so the real chance may be orders of magnitude lower.", "collisions_per_site_and_s_at_10_Pa": [6500.0, 5900.0, 5500.0], "log10_chance_per_collision_if_the_way_in_is_free": {"rev-vdW-DF2": [-8.9, -8.0, -7.3], "r²SCAN+rVV10": [-7.3, -6.7, -6.2], "optB88-vdW": [-8.2, -7.5, -6.9], "RPBE": [-30.2, -25.6, -22.3], "range": [22.9, 18.9, 16.1], "range_without_RPBE": [1.6, 1.3, 1.1]}}}, "in_rev-vdW-DF2": {"apart": {"NiCp(NO)*": "Ni to 1 Ni and 2 Si; C to 1 Si; N to 1 Si; Ni to a spectator's I"}, "along_the_path": {"before": {"eV_against_the_top_on_the_structures_mesh": -1.3, "parting_C10–H11_Å": 1.11, "bonded": "Ni to 1 Ni and 2 Si; C to 1 Si; N to 1 Si; Ni to a spectator's I"}, "top": {"eV_against_the_top_on_the_structures_mesh": 0.0, "parting_C10–H11_Å": 1.59, "bonded": "Ni to 1 Ni and 2 Si; C to 1 Si; H to 1 Ni and 1 Si; N to 1 Si; Ni to a spectator's I"}, "after": {"eV_against_the_top_on_the_structures_mesh": -0.53, "parting_C10–H11_Å": 3.1, "bonded": "Ni to 1 Ni and 2 Si; C to 1 Si; H to 1 Ni and 1 Si; N to 1 Si; Ni to a spectator's I"}}, "at_the_top": {"bonds_to_the_slab_Å": {"Ni1–Si(s)": [2.35, 2.66], "Ni1–Ni(s)": [2.6], "C10–Si(s)": [1.87], "H11–Ni(s)": [1.76], "H11–Si(s)": [1.89], "N12–Si(s)": [1.98]}, "own_bonds_Å": {"C2–C4": 1.41, "C4–C6": 1.39, "Ni1–C8": 2.02, "C6–C8": 1.44, "C2–C10": 1.41, "C8–C10": 1.5, "Ni1–N12": 1.81, "N12–O13": 1.2}, "bader_charge_e": -1.1, "bader_charges_e": {"Ni1": 0.36, "C2": -0.02, "C4": -0.02, "C6": -0.04, "C8": -0.15, "C10": -0.74, "N12": -0.3, "O13": -0.38}, "work_function_eV": {"the_layer_alone": 5.11, "with_it": 4.81}, "wavenumbers_cm-1": "1086i 74 87 91 122 149 160 167 208 224 241 307 352 378 487 544 616 734 759 796 811 833 854 898 981 1025 1061 1061 1095 1193 1239 1314 1385 1436 1509 3010 3110 3126 3139", "to_the_nearest_spectators_Å": ["Ni1–I(l) 2.57", "H3–I(l) 2.73", "H9–I(l) 2.97"], "structure_Å": "Ni1 0.00 0.00 1.52; C2 -0.27 3.45 2.88; H3 -0.88 4.35 2.90; C4 0.05 2.66 4.01; H5 -0.26 2.87 5.03; C6 0.84 1.58 3.60; H7 1.32 0.85 4.25; C8 1.00 1.63 2.18; H9 2.01 1.44 1.79; C10 0.28 2.86 1.72; H11 1.26 3.75 0.85; N12 -1.77 0.15 1.86; O13 -2.52 0.06 2.79; Ni(s) -0.22 0.85 -0.92; Si(s) -2.13 -0.21 -0.05; Si(s) 1.71 -0.29 -0.06; Si(s) -0.23 3.06 -0.07; Ni(s) 1.75 4.23 -0.77; I(l) -0.06 -2.40 2.44; I(l) -2.19 6.69 2.41; I(l) 3.89 3.62 2.53"}}, "notes": ["NiCp(NO)* is bound differently on the clean face (Ni to 1 Si; N to 1 Ni and 1 Si; O to 1 Si), so the two faces' values are of unlike states.", "The two faces' tops are bound in unlike ways, so their difference includes a change of path.", "In RPBE the reactant lies above the free molecule at this structure, so barriers and rates from that state mean little there."], "doubts": ["Some of these results are doubtful; see the notes after them."], "notes_on_the_results": {"doubts": ["In rev-vdW-DF2 1 of 6 starts of NiCp(NO)* didn't stay as they were. The lowest of those moved an atom of the surface by 1.8 Å, 0.02 eV below the given state, which may be short-lived."]}, "run_times": ["a search for a fragment's layers with the learned potential PET-MAD (119 atoms): 1,634 s on 16 vCPUs (AMD EPYC).", "anneals by molecular dynamics, and relaxations with a learned potential, and not DFT (114 atoms): 97 s on one shared H100.", "relaxations with a learned potential, and not DFT (114 atoms): 1 s on one shared H100.", "rev-vdW-DF2 relaxation of a slab in our DFT code, 4 runs (114 atoms): 87 to 103 s each on 16 vCPUs (AMD EPYC).", "rev-vdW-DF2 single point on a slab in our DFT code, with a search for lower electronic states, 4 runs (114 to 127 atoms): 47 to 997 s each on 16 vCPUs (AMD EPYC, Intel Xeon).", "a search for a fragment's poses with the learned potential PET-MAD (121 atoms): 2,072 s on 16 vCPUs (Intel Xeon).", "a search for a step's saddles with the learned potential PET-MAD, 2 runs (121 to 127 atoms): 2,479 to 2,620 s each on 16 vCPUs (AMD EPYC, Intel Xeon).", "a search for a fragment's poses among spectators with the learned potential PET-MAD (127 atoms): 1,641 s on 16 vCPUs (Intel Xeon).", "rev-vdW-DF2 search for a saddle and its ends in our DFT code, with the learned potential PET-MAD choosing the steps (127 atoms): 2,105 s on 16 vCPUs (Intel Xeon).", "r²SCAN+rVV10 single point on a slab in our DFT code, with a search for lower electronic states, 2 runs (114 to 127 atoms): 243 to 306 s each on 16 vCPUs (AMD EPYC, Intel Xeon).", "optB88-vdW single point on a slab in our DFT code, with a search for lower electronic states, 2 runs (114 to 127 atoms): 95 to 109 s each on 16 vCPUs (AMD EPYC, Intel Xeon).", "RPBE single point on a slab in our DFT code, with a search for lower electronic states, 2 runs (114 to 127 atoms): 74 to 84 s each on 16 vCPUs (AMD EPYC, Intel Xeon).", "rev-vdW-DF2 force constants of an adsorbate by finite differences in our DFT code, 3 runs (127 atoms): 720 to 1,204 s each on 16 vCPUs (Intel Xeon)."]}